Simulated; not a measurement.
{"formula": "CoGa2O4", "space_group": "Imm2", "property": "relaxed structure and ground state", "method": {"name": "PBEsol", "program": "dft", "in_general": "The crystal is relaxed with density functional theory in a plane-wave PAW code, using PBEsol, a GGA functional, with spin. DFT starts from a learned potential's guess (PET-MAD or PET-OMat) where that lies near the starting structure, and from the starting structure too where the guess goes far. A few collinear magnetic orders are tried wherever a moment survives, and the relaxation keeps the starting symmetry unless such an order lowers it. All this is at 0 K, for perfectly ordered crystals, without zero-point energy, spin–orbit coupling, a Hubbard U or long-range dispersion forces.", "caveats": ["The ground state's runs didn't search the filling of the open d or f shell, so a state of lower energy, perhaps with a gap, may have been missed.", "The real crystal is a cubic spinel with somewhat over half its Co on octahedral sites, mixed with Ga, and the rest on tetrahedral ones. This is an ordered model with all of it on octahedral sites, in Imma, whose a and b axes lie at 45° to the cube's."]}, "caution": "Some of these results are doubtful; see the notes after them.", "structure": {"cell": {"a": 5.65, "b": 5.976, "c": 8.391}, "sites": [["Co", "4c", 0.2228, 0, 0], ["Ga", "2a", 0, 0, 0.3887], ["Ga", "2b", 0, 0.5, 0.1194], ["Ga", "4d", 0, 0.2538, 0.7437], ["O", "4c", 0.2321, 0, 0.7511], ["O", "4c", 0.2585, 0, 0.2446], ["O", "4d", 0, 0.2578, 0.9807], ["O", "4d", 0, 0.264, 0.5106]], "relaxed_in": "PBEsol", "starting_structure": "a calculated one from the Alexandria database", "before_relaxation": {"space_group": "Imma", "cell": {"a": 5.86, "b": 6.003, "c": 8.452}, "sites": [["Co", "4c", 0.25, 0.25, 0.25], ["Ga", "4a", 0, 0, 0], ["Ga", "4e", 0, 0.25, 0.6348], ["O", "8h", 0, 0.0065, 0.2361], ["O", "8i", 0.2352, 0.25, 0.9984]]}}, "values": {"volume_Å3_per_atom": 10.12, "density_g_per_cm3": 6.15, "formation_energy_eV_per_atom": -1.559, "band_gap_eV": 0.0, "magnetic_order": "antiferromagnetic", "net_spin_moment_μB_per_formula_unit": 0.0, "largest_atomic_spin_moment_μB": 2.41}, "notes_on_the_results": {"notes": ["Relaxed CoGa₂O₄: space group Imm2, 14 atoms in the primitive cell, 10.12 Å³ per atom, 6.15 g/cm³", "The crystal began in space group Imma with 14 atoms in the primitive cell, and lost some of that symmetry.", "Neighbours: Co has 6 O at 2.00 to 2.11 Å and 1 Co at 2.52 Å [CoO₆ octahedron, angles 83 to 101°]. Ga1 and Ga2 have 4 O at 1.86 to 1.90 Å [GaO₄ tetrahedron, angles 101 to 114°]. Ga3 has 6 O (1 at 1.96, 1 at 1.99 and 4 at 2.01 Å) [GaO₆ octahedron, angles 82 to 96°]. O1 and O2 have 3 Ga at 1.87 to 2.01 Å and 1 Co at 2.06 to 2.09 Å. O3 and O4 have 2 Ga at 1.86 to 1.99 Å and 2 Co at 2.00 to 2.11 Å. The shortest Co–Ga distance is 2.92 Å and Ga–Ga 2.94 Å.", "Formation energy: −1.559 eV per atom, from ferromagnetic hcp Co (space group P6_3/mmc), α-Ga (space group Cmce) and O₂ molecules.", "Magnetism: antiferromagnetic, with no net moment. Spins are parallel out to 2.52 Å, and opposed in all of the Co–Co pairs at 3.13 Å. The spins form (110) layers 1.8 to 2.3 Å apart, two up and two down. The moments within atomic spheres, whose radii are about 0.4 of each atom's shortest bond and so grow with it, are Co ±2.41, O3 ±0.12, O2 ±0.05, O1 ±0.05 μB.", "This is the lowest state found from nine collinear starts. On the structure to which parallel spins first relaxed, rougher runs with fewer k-points give the states these energies in meV per Co, by the share of Co–Co pairs that are opposed: none at 2.84 Å, all at 5.15 Å and none at 5.95 Å, −16.4; none at 2.84 Å, half at 5.15 Å and all at 5.95 Å, −16.0; parallel, 0; this order (half at 2.84 Å, half at 5.15 Å and all at 5.95 Å), +28; all at 2.84 Å, none at 5.15 Å and none at 5.95 Å, +69. With each relaxed and with the full k-points, this state lies 11.1 meV per Co below parallel spins. The order that is lowest in the list ends 6.8 meV per Co above this one. It seems to lack the change of structure that this one has. So that difference may be no coupling of the spins, and the pattern of the opposed spins is in doubt. The list leaves out further states, from +34 up.", "This order ends lower than in the list, after a relaxation that shifts atoms by up to 0.16 Å.", "Parallel spins gain 12.3 meV per Co by a distortion that changes the crystal's symmetry, to which an opposed order led, and the comparison allows for that.", "Band gap (PBEsol): none, or under 0.05 eV, as the valence and conduction bands touch or nearly do. They are at most 0.04 eV apart, and the search goes no further. The density of states at the Fermi level, averaged over about 0.1 eV, is 0.57 per eV per atom."], "on_the_method": {"caveats": ["The order that is lowest in the list ends 6.8 meV per Co above this one. It seems to lack the change of structure that this one has. So that difference may be no coupling of the spins, and the pattern of the opposed spins is in doubt."]}}, "run_times": {"this_calculation": ["The learned potential PET-OMat, first guess at the structure, which DFT may not use (14 atoms): 7 s on 4 vCPUs (AMD EPYC).", "PBEsol single point, 8 runs: from 3 s (14 atoms, 5×5×5 k-mesh, light settings) to 17 s (28 atoms, 64 k-points, spin-polarised, light settings) on 4 vCPUs (AMD EPYC), summing to 91 s.", "PBEsol single point, 11 runs (spin-polarised): from 10 s (28 atoms, 64 k-points, light settings) to 3.9 min (28 atoms, 300 k-points) on 16 vCPUs, summing to 8.3 min.", "PBEsol relaxation, 4 runs: from 22 s (14 atoms, 300 k-points, 9 steps) to 10 min (28 atoms, 150 k-points, spin-polarised, 12 steps) on 16 vCPUs (AMD EPYC), summing to 15 min.", "PBEsol single point with band energies (28 atoms, 300 k-points, bands at 234 k-points, spin-polarised): 4.5 min on 16 vCPUs (AMD EPYC).", "Together these used 7.5 vCPU-hours."]}}